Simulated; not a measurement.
{"formula": "Sr2AgIn3", "space_group": "Cm", "property": "optical response and colour of a metal", "method": {"name": "r²SCAN", "program": "dft", "known_error": "In our tests on 21 metals, its reflectance near 633 nm missed the measured one by 4 percentage points in the median, but by 19 to 28 in copper, TiN and AuAl₂, and in an earlier test by 38 in VN."}, "notes": ["The spectrum is that of independent particles, without local fields or spin–orbit coupling. The free electrons' damping isn't calculated, but taken as 0.1 eV. The transitions between bands are smeared by 0.1 eV, and their lifetimes, which would smooth peaks and dips, are left out.", "A reflectance is a flat surface's at normal incidence, and the colour is that of its mirror reflection in daylight. They and ε are means over polarisations. The film is free-standing and has that mean ε, and the sunlight is AM1.5G. The sphere is far smaller than the wavelength, and a value for a range is a mean over photon energy.", "The lowest plasmon is taken as the first energy at which ε₁ rises through zero with an ε₂ under 2, or under 5 if that zero is sharp. The strongest peak of energy loss can lie far higher. Over 8 eV ε₁ often grazes zero, so the plasmon can be many eV wide, and another zero could have counted. Its energy hasn't been tested against measurement."], "values": {"unscreened_plasma_energy_of_free_electrons_eV": 3.44, "least_unscreened_plasma_energy_over_polarisations_eV": 2.82, "polarisation_of_plasmon_and_onset": "in the direction in which the crystal conducts best", "lowest_plasmon_eV": 10.91, "interband_onset_eV": null, "reflectance_percent": {"450 nm": 54, "550 nm": 61, "633 nm": 59, "650 nm": 58}, "permittivity_at_633_nm": {"ε1": -3.0, "ε2": 25}, "interband_ε2": {"0.5 eV": 27, "0.75 eV": 33, "1 eV": 27, "1.25 eV": 23, "1.5 eV": 25, "2 eV": 23, "3 eV": 11, "5 eV": 4.2}, "plasmonic_quality_−ε1/ε2_at_633_nm": 0.12, "colour_CIELAB": {"L*": 82, "a*": -2, "b*": 5, "C*": 5}, "sunlight_absorbed_by_an_opaque_piece_percent": 42, "daylight_through_a_10_nm_film_percent": 23, "width_of_hyperbolic_range_eV": 0.0, "absorption_of_a_small_sphere_in_water_um2_per_um3": {"400 to 700 nm": 18, "700 to 1350 nm": 5.2}, "mean_interband_ε2_from_800_to_2500_nm": 28}, "structure": {"cell": {"a": 11.721, "b": 4.943, "c": 8.017, "beta": 132.19}, "sites": [["Sr", "2a", 0, 0, 0], ["Sr", "2a", 0.0885, 0, 0.5923], ["Ag", "2a", 0.3786, 0, 0.5782], ["In", "2a", 0.3838, 0, 0.1954], ["In", "2a", 0.6992, 0, 1.0032], ["In", "2a", 0.7161, 0, 0.4092]], "relaxed_in": "r²SCAN", "starting_structure": "a calculated one from the Alexandria database"}, "ground_state": {"method": "r²SCAN", "program": "dft", "energy_above_hull_meV_per_atom": 9, "magnetic_order": "none"}, "notes_on_the_results": {"notes": ["The free electrons' plasma energy is 3.44 eV (4.0 along b, 3.4 at 21° from a and 2.8 at 22° from c). The plasmon is given for light polarised in the direction in which the crystal conducts best. With the transitions between bands, the lowest plasmon lies at 10.91 eV, where that polarisation's ε₁ rises through zero and ε₂, with the free electrons' part, is 0.49.", "Up to 8 eV, the mean ε₂ of the transitions between bands has a local peak of 33 at 0.8 eV. For light polarised in the direction in which the crystal conducts best, the ε₂ of the transitions between bands is already over 1 at 0.3 eV, the lowest energy that is looked at, so no onset is given. A clear window, in which it stays under 1 just above the plasmon, is looked for only where the plasmon lies under 5 eV.", "At 633 nm, by axis, ε is −6.7 + 25i along c, −3.0 + 22i along b and 0.57 + 27i perpendicular to the bc plane. Depending on the polarisation, the reflectance runs from 58 to 62%, a contrast of 5 points by the unrounded values.", "The absorption of a small sphere of it in water has no strong, clear peak between 0.5 and 5 eV, but rises to 118 μm² per μm³ by 5 eV. The sphere's plasmon needs ε₁ near −3.5 and a small ε₂.", "From 0.45 eV to 1.99 eV, ε₁ is negative for one polarisation and positive for another. But to count as hyperbolic it has to be larger in size than ε₂ in both, and no such range is 0.05 eV wide. Within that stretch it comes nearest at 0.54 eV, where ε is −11 + 37i along b and 7.7 + 33i at 16° from c."]}, "run_times": {"this_property": ["r²SCAN single point with independent-particle optics (6 atoms, 360 k-points, 58 empty bands): 19 min on 4 vCPUs (AMD EPYC)."]}}